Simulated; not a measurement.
{"property": "core-level binding energies and their shifts (XPS)", "surface": "amorphous SiO₂ with 4.1 OH per nm²", "species": "What this step leaves on the surface.", "step": "Later ligand exchange, on amorphous SiO₂ with 4.1 OH per nm²: first HfCl₄ binds at O–H and loses Cl as HCl; then the grafted group loses Cl as HCl to another O–H; and in this step the grafted group loses Cl as HCl to another O–H", "equation": "O–H* + (O)₂HfCl₂* → (O)₃HfCl* + HCl", "notation": "A star marks what is bound to the surface. The atoms before a grafted atom count the surface's hydrogens that its ligands have taken, and it may be bonded to more.", "molecules": ["HfCl₄, hafnium tetrachloride", "HCl, hydrogen chloride"], "structure_from": "r²SCAN+rVV10 in our DFT code relaxed it, after a search with a learned potential. In that functional the step's energy is +1.32 eV, where a negative one is downhill. That doesn't show that the step occurs, and the product may have lower forms.", "series": ["Core levels after a step on several surfaces: first HfCl₄ binds at X–H and loses Cl as HCl; then the grafted group loses Cl as HCl to another X–H; and in this step the grafted group loses Cl as HCl to another X–H, changing the surface", "Core levels after a step on amorphous SiO₂ with 4.1 OH per nm²: first MCl₄ binds at O–H and loses Cl as HCl; then the grafted group loses Cl as HCl to another O–H; and in this step the grafted group loses Cl as HCl to another O–H, changing the central atom M", "Core levels after a step on amorphous SiO₂ with 4.1 OH per nm²: first HfL₄ binds at O–H and loses L as HL; then the grafted group loses L as HL to another O–H; and in this step the grafted group loses L as HL to another O–H, changing the ligand L", "Core levels after a step on amorphous SiO₂ with 4.1 OH per nm²: HfCl₄ loses one Cl after another, the first as it arrives from the gas, changing the number of ligands already lost"], "slab": "The slab was cut from a glass that the learned potential PET-MAD-S 1.6 quenched from the melt, and that r²SCAN+rVV10 relaxed to zero stress. Its lower part is held, and the cut bonds there are capped with H or OH. That potential chose which silanols to condense, and annealed the top, and r²SCAN+rVV10 then chose among several forms. Here its cell has 60 O, 29 Si, 9 H, Hf and Cl in all, on 1.45 nm², which makes 0.69 of the added species per nm². This is one patch of 1.5 nm² of one glass, whose sites differ from each other and from other patches'. It has strained small rings, and hollows about 5 Å deep. The clean face is metastable, as a rearranged form of a slab of 101 atoms lies about 1.6 eV lower in r²SCAN+rVV10.", "definition": "A binding energy is the energy that takes one electron out of that atom's core shell, with the other electrons relaxed and the nuclei held, as in the main line of an X-ray photoelectron spectrum (XPS). It counts from the clean face's vacuum level, with the substrate's own lines held where they are on the clean face, as spectra are aligned in practice. A measured spectrum counts from the sample's Fermi level, and so lies several eV lower, so it's the distances between the lines here, the substrate's included, that compare with one. A shift is this line less the other, so that a positive one is a higher binding energy. Its initial-state part is the change in the depth of the shell's Kohn–Sham level without a hole, and its final-state part is the rest, which is negative where the hole is better screened. Satellites, multiplets and vibrations are left out.", "method": "Plane-wave PAW DFT in VASP 6.6.1, in r²SCAN, HSE06 and PBEsol, all on that one structure, with a cutoff of 450 eV, real-space projectors, Gaussian smearing of 0.05 eV, the Γ point, and the Coulomb kernel cut off across the vacuum. The PAW files are O, Si_GW, H, Hf_sv_GW and Cl_GW. Each energy is the difference of two self-consistent total energies, with and without the hole (ΔSCF). The hole is spherical and has no spin, and the rest of the core is frozen. The runs have no spin. The electron leaves the slab. Our own classical correction turns the thin slab, with a hole in every cell, into a thick solid with one hole. It treats the hole as a charge in a layered dielectric (after Komsa and Pasquarello, Phys. Rev. Lett. 110, 095505, 2013), whose permittivity is the slab's own answer to a field in r²SCAN. With a hole the bands' fillings are held, with few or no empty bands, so VASP's warnings of too few bands and of their order are expected. The energy is minimised until a step gains under 3 meV, or for at most 16 steps (twice, if those still gain over 30), in PBEsol from the ground state's orbitals, and then in each other functional from the last one's. That aims at the state which grows out of the ground state, though where the hole pulls an empty level down, electrons can drift into it. Charges are Bader's, from critic2, and count the hole's own. They're only a rough guide to a shift, since a hole makes its atom's basin swell, and the border between two atoms of one element moves easily. So a species' gain of Bader electrons overstates what the hole draws from the slab, most of all where its atom is bonded to the surface. A bond here is a distance within about 0.4 Å of the sum of two covalent radii.", "scale": "The calculation gives only differences, so each functional is made to match one measured line of each element, which no shift depends on: Hf 4f7/2 at 14.2 eV from the Fermi level in hafnium (as given by the X-Ray Data Booklet), with HSE06 made to match r²SCAN on HfCl4 gas instead; Cl 2p3/2 at 207.39 eV in HCl gas (as given by Beach, 1985); O 1s at 539.9 eV in H2O gas (as given by Ozaki et al., 2016); Si 2p3/2 at 107.1 eV in SiH4 gas (our estimate from the 107.3 eV that Ozaki et al., 2016 give for Si 2p, which we take for the doublet's centre). ", "known_errors": "Our lab check was on OH, water and small molecules on oxides, half of them on TiO₂. r²SCAN missed 14 measured shifts between two lines of one element in one sample by 0.30 eV on average, or 11% of their mean size (HSE06 by 0.31 eV and PBEsol by 0.29 eV), and by 1.1 at most, and had the right sign in 14 of the 14 of 0.2 eV or more. It missed 4 distances between lines of unlike elements by 0.34 eV on average, or 0.16% (HSE06 by 0.26 eV and PBEsol by 0.53 eV), and by 0.5 at most. That met our own marks. It had no case like this one, with such a species on this sort of substrate, so these values' errors may be larger. A transition metal's own line in a compound is less sure: r²SCAN missed 6 measured shifts of Ti, Cr, Fe and Co between gases by 0.45 eV on average, or 18% (HSE06 by 0.30 eV). The scale of Hf is set in a metallic crystal, and carries over to other materials less well. On such scales r²SCAN's binding energies of gases were off from measurements by -0.1 to +0.1 eV for Sn, -1.2 to -0.3 eV for Ti, -1.1 to -0.3 eV for Cr, +0.3 to +0.4 eV for Fe and +0.2 to +0.9 eV for Co (at most 0.3%), and no other element was tested. A distance between such a line and another element's has that error too, and shifts between like compounds should be surer. On the molecules by which we chose the PAW files, r²SCAN's shifts differed on average from those of all-electron PySCF, whose whole core relaxes, by 0.04 eV for Hf (2%; 3 molecules; 0.25 eV in the final-state part alone), 0.09 eV for Cl (3%; 7 molecules; 0.03 eV in the final-state part alone), 0.03 eV for O (2%; 8 molecules; 0.05 eV in the final-state part alone) and 0.18 eV for Si (7%; 6 molecules; 0.11 eV in the final-state part alone). In tests on a few insulators and semiconductors, a line moved by 0.03 eV on average and 0.16 at most with the holes twice as far apart, at the same coverage (21 holes, in PBEsol); by 0.03 eV on average and 0.10 at most with a thicker slab (9 holes, in PBEsol); by 0.01 eV on average and 0.08 at most with a finer k-mesh (15 holes, in PBEsol); by 0.03 eV on average and 0.13 at most with a cutoff of 600 eV and exact projectors (9 holes, in r²SCAN). Between our thin slabs of one compound, the distance of the substrate's own lines from each other varies by up to about 0.4 eV (0.7 in SrTiO₃). No shift of a surface species from a free molecule was checked against measurements, and such a one also has the error of the face's vacuum level. The lines are for this coverage, and include the field of the species in the other cells. In three PBEsol tests outside metals, a quarter of the coverage moved a line by 0.14 to 0.37 eV, or 14 to 27% of the species' change to the vacuum level. A line also depends on its structure: bonds 0.02 Å shorter moved one molecule's Hf 4f by 0.22 eV.", "substrate": {"about": "Its own lines are of a hole on one atom near the clean slab's middle, which is only 5 Å under its outermost atoms, moved by their initial-state shifts to the mean of that element's atoms there.", "binding_energy_eV": {"Si 2p3/2": {"r²SCAN": 108.86, "HSE06": 108.91, "PBEsol": 108.59}, "O 1s": {"r²SCAN": 538.2, "HSE06": 538.17, "PBEsol": 538.16}}, "standard_deviation_of_those_atoms'_levels_in_r²SCAN_eV": {"Si": 0.18, "O": 0.16}, "electronic_permittivity_in_the_slab's_middle_in_r²SCAN": 2.3, "change_of_the_vacuum_level_from_the_clean_face's_in_r²SCAN_eV": 0.05}, "lines": [{"line": "Hf 4f7/2", "atom": "Hf1", "which_is": "Hf in ClHf, bonded to Cl, and to 3 O of the surface", "atoms_like_it_with_itself": 1, "bond_lengths_ang": {"Cl": [2.33], "surface O": [1.89, 1.96, 1.98]}, "height_over_the_clean_face's_outermost_heavy_atom_ang": 0.3, "binding_energy_eV": {"r²SCAN": 23.24, "HSE06": 23.28, "PBEsol": 22.86}, "shifts": [{"from": "free HfCl4's Hf bonded to 4 Cl", "eV": {"r²SCAN": -1.03, "HSE06": -0.99, "PBEsol": -1.03}, "initial-state_part_in_r²SCAN_eV": -0.69, "final-state_part_in_r²SCAN_eV": -0.34}], "in_r²SCAN": {"bader_charge_without_and_with_the_hole_e": [2.54, 2.67], "species'_gain_of_bader_electrons_with_the_hole": 0.61, "correction_for_the_hole's_images_already_included_eV": 2.41}}, {"line": "Cl 2p3/2", "atom": "Cl2", "which_is": "Cl in ClHf, bonded to Hf", "atoms_like_it_with_itself": 1, "bond_lengths_ang": {"Hf": [2.33]}, "height_over_the_clean_face's_outermost_heavy_atom_ang": 2.6, "binding_energy_eV": {"r²SCAN": 205.25, "HSE06": 205.31, "PBEsol": 205.24}, "shifts": [{"from": "free HfCl4's Cl bonded to Hf", "eV": {"r²SCAN": -0.88, "HSE06": -0.84, "PBEsol": -0.9}, "initial-state_part_in_r²SCAN_eV": -0.43, "final-state_part_in_r²SCAN_eV": -0.45}], "in_r²SCAN": {"bader_charge_without_and_with_the_hole_e": [-0.63, 0.12], "species'_gain_of_bader_electrons_with_the_hole": 0.26, "correction_for_the_hole's_images_already_included_eV": 2.57}}, {"line": "O 1s", "atom": "O3", "which_is": "surface O bonded to Si, and to Hf of the species", "atoms_like_it_with_itself": 3, "bond_lengths_ang": {"Si": [1.63], "species Hf": [1.98]}, "height_over_the_clean_face's_outermost_heavy_atom_ang": -0.5, "binding_energy_eV": {"r²SCAN": 537.43, "HSE06": 537.44, "PBEsol": 537.45}, "shifts": [{"from": "the substrate's own line", "eV": {"r²SCAN": -0.77, "HSE06": -0.73, "PBEsol": -0.71}, "initial-state_part_in_r²SCAN_eV": -0.31, "final-state_part_in_r²SCAN_eV": -0.46}], "in_r²SCAN": {"bader_charge_without_and_with_the_hole_e": [-1.45, -0.82], "range_of_the_like_atoms'_initial-state_shifts_from_this_one_eV": [-0.09, 0.02], "correction_for_the_hole's_images_already_included_eV": 2.32}}], "agreement_of_the_functionals": {"shifts_whose_sign_they_agree_on": 3, "shifts_whose_sign_they_disagree_on": 0, "their_mean_span": "0.05 eV, or 6% of the shifts' mean size"}, "clean_face's_top_atoms'_binding_energies_in_r²SCAN_eV": ["O bonded to H and Si, 0.0 Å deep: 537.80", "O bonded to H and Si, 0.4 Å deep: 538.92", "O bonded to 2 Si, 2.8 Å deep: 538.15"], "structure": {"about": "In Å, with z along the outward normal. The atoms with lines are numbered, and the rest of the species and the slab's nearest atoms follow.", "cell_ang": [[12.048, 0.0, 0.0], [-0.184, 12.041, 0.0], [0.0, 0.0, 23.0]], "atoms": ["Hf1 0.00 0.00 0.00", "Cl2 0.14 0.11 2.32", "O3 1.55 0.90 -0.83", "Si 1.78 2.27 -1.68", "O -1.25 1.26 -0.64", "O -1.06 -1.56 -0.56", "O 0.36 3.03 -1.78", "O 2.35 1.86 -3.17", "O 2.85 3.37 -1.06", "Si -1.18 2.46 -1.72", "Si -1.73 -2.46 -1.69"]}, "run_times": ["the ground state of a slab in VASP, in PBEsol and then r²SCAN and then HSE06, with its answer to a field (100 atoms): 812 s on 16 vCPUs (AMD EPYC).", "a core hole of a slab in VASP, in PBEsol and then r²SCAN and then HSE06, 3 runs (100 atoms): 450 to 989 s each on 16 vCPUs (AMD EPYC, Intel Xeon)."]}